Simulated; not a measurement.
{"formula": "InGaF4", "space_group": "C2/c", "property": "refractive index and optical absorption", "method": {"name": "r²SCAN+rVV10 by independent particles, moved to HSE06's gap, without excitons, local fields, phonons or spin–orbit coupling", "program": "dft", "known_error": "In our tests on 54 crystals with direct gaps over 1.2 eV, it missed the refractive index measured below the gap by 3% on average, while Abbe numbers were about a quarter too high, and absorption near the edge was often only half the measured."}, "notes": ["Local fields would lower the index and the absorption most for light polarised perpendicular to its layers. In our tests on four layered semiconductors, that index less the one within the layers was 0.2 to 0.6 too high, so a large birefringence may be half the real one, and a small one many times too small or of the wrong sign.", "The onsets share the error of HSE06's gap. In our tests on 31 oxides and halides of Zn, Cd, Ga, In, Ge, Sn or Sb, HSE06's gap was nearly always narrower than the measured one, by 0.55 eV on average.", "Coordinates of k are in the reciprocal axes of the conventional cell.", "The remaining notes are on the crystal's structure and ground state.", "The gap of a halide in r²SCAN+rVV10 is typically 25 to 35% too narrow, by our tests."], "values": {"refractive_index_at_long_wavelengths": 1.63, "electronic_permittivity": 2.67, "refractive_index_at_589_nm": 1.68, "refractive_index_at_589_nm_by_polarisation": {"along b": 1.66, "at 24° from c": 1.67, "at 47° from a": 1.71}, "birefringence_at_long_wavelengths": 0.04, "birefringence_at_589_nm": 0.046, "abbe_number": 19, "onset_of_direct_absorption_at_1_per_μm_eV": 4.25, "onset_above_band_gap_eV": 0.45, "onset_of_direct_absorption_at_10_per_μm_eV": 4.61, "direct_absorption_at_589_nm_per_μm": 0, "efficiency_of_an_ideal_solar_cell_0.5_μm_thick_by_direct_absorption_percent": 0.0}, "structure": {"cell": {"a": 6.898, "b": 11.805, "c": 5.873, "beta": 112.34}, "sites": [["In", "4e", 0, 0.1294, 0.25], ["Ga", "4e", 0, 0.496, 0.25], ["F", "8f", 0.0044, 0.3939, 0.5088], ["F", "8f", 0.21, 0.007, 0.6207]], "relaxed_in": "r²SCAN+rVV10", "starting_structure": "a calculated one from the Alexandria database"}, "ground_state": {"method": "r²SCAN+rVV10", "program": "dft", "energy_above_hull_meV_per_atom": 62, "magnetic_order": "none"}, "notes_on_the_results": {"notes": ["Every transition is moved up by 0.64 eV, which makes the least direct gap 4.25 eV, as in HSE06. The band gap in HSE06 is 3.80 eV, and without phonons nothing is absorbed between the two.", "The transition across r²SCAN+rVV10's least direct gap, at a point near k = (0.34, 1, 0), is allowed: its Kane energy 2|p|²/m is 1.29 eV, as a mean over polarisations.", "Some polarisation reaches 1 per μm at 4.25 eV, and at 4.57 eV all of them do, a spread of 0.32 eV. The first polarisation lies along b and the last at 25° from c, 90° apart.", "Up to 11 eV, the mean ε₂, smoothed by 0.1 eV, has peaks of 5.6 at 5.3 eV and 1.2 at 8.5 eV.", "The remaining notes are on the crystal's structure and ground state.", "Another structure of this formula, one from OQMD in space group C2/c too but with its atoms arranged differently, lies 60 meV per atom below the crystal."]}, "run_times": {"this_property": ["HSE06 single point with band energies (12 atoms, 24 k-points, bands at 4 k-points): 11 s on 16 vCPUs (AMD EPYC).", "r²SCAN+rVV10 single point with independent-particle optics (12 atoms, 80 k-points, 98 bands, k·p interpolation between the k-points): 43 s on 4 vCPUs (AMD EPYC).", "r²SCAN+rVV10 single point with independent-particle optics (12 atoms, 80 k-points, 1 k-point for the optics, 24 empty bands): 23 s on 4 vCPUs (AMD EPYC).", "Together these used 7.3 vCPU-minutes."]}}